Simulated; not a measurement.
{"formula": "EuPdSi", "space_group": "P2_13", "property": "plasma frequency and Fermi velocity", "method": {"name": "r²SCAN", "program": "The DFT code and BoltzTraP2 26.3.1", "known_error": "In our tests on 28 metals, its plasma frequencies missed the measured ones by 13% in the median and were mostly too high, most of all in the magnets Fe and FeSn, at 1.7 and 2.6 times the measured."}, "notes": ["BoltzTraP2 interpolated the bands from 60 irreducible k-points. The sums over the Fermi surface are at 300 K, without spin–orbit coupling. The plasma frequency is Drude's, unscreened. All electrons are taken to have one mean free path λ, which isn't calculated. Correlations that make electrons heavier are left out.", "These are the figures of the magnetic order that is given, and can change much with that order.", "The remaining notes are on the crystal's structure and ground state.", "r²SCAN puts Eu's filled 4f levels too high, which narrows the gap of a compound of divalent Eu or closes it, and its volume can be 5% too small.", "r²SCAN can choose the wrong magnetic order in a metal."], "caution": "The crystal's structure or ground state is in some doubt; see the notes after the results.", "values": {"plasma_frequency_eV": 2.04, "rms_fermi_velocity_1e5_m_per_s": 2.92, "resistivity_times_mean_free_path_1e-16_ohm_m2": 41.1, "spin_polarisation_of_current_percent": -44}, "structure": {"cell": {"a": 6.425}, "sites": [["Eu", "4a", 0.1241, 0.1241, 0.1241], ["Pd", "4a", 0.4135, 0.4135, 0.4135], ["Si", "4a", 0.8313, 0.8313, 0.8313]], "relaxed_in": "r²SCAN", "starting_structure": "a calculated one from the Materials Project"}, "ground_state": {"method": "r²SCAN", "program": "dft", "energy_above_hull_meV_per_atom": 0, "magnetic_order": "ferromagnetic", "kind_of_order_is_decided_in_this_method": false}, "notes_on_the_results": {"notes": ["The mean plasma frequency is 1.08 eV for the majority spin and 1.73 eV for the minority spin, which add in squares. In these sums the two spins have 0.32 and 0.09 states per eV and atom, with root-mean-square velocities of 1.75 and 5.17 × 10⁵ m/s. With one relaxation time, the current's spin polarisation is 44%, in favour of the minority spin.", "The remaining notes are on the crystal's structure and ground state.", "The magnetic order is undecided, since the lowest states are too close to rank with confidence."]}, "run_times": {"this_property": ["r²SCAN single point with band energies, 3 runs (12 atoms, 432 k-points, spin-polarised): from 27 s (bands at 22 k-points) to 1.7 min (bands at 320 k-points) on 16 vCPUs (AMD EPYC), summing to 2.6 min.", "BoltzTraP2, band interpolation and Boltzmann transport, 2 runs (12 atoms, 44 bands): 11 s (22 irreducible k-points) and 12 s (60 irreducible k-points) on 4 vCPUs (Intel Xeon).", "Together these used 44 vCPU-minutes."]}}